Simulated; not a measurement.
{"formula": "RbOsIrP2", "space_group": "I-4m2", "property": "orbital make-up of the electronic states", "method": {"name": "r²SCAN, with Löwdin's projections of the states", "program": "our DFT code", "known_error": "In our tests on 61 crystals, our DFT code and VASP agreed within 0.05 eV on a centre and 1 point on a share nine times in ten, but another choice of orbitals often changes a share by 10 to 60% of itself, and typically moves a centre by 0.1 eV, or by 0.3 for an early metal's d and 0.7 for a metal's p."}, "notes": ["Our DFT code projects the states on free atoms' orbitals, made orthogonal by Löwdin's method, and our own script averages over energy, so counts and shares are approximate.", "A shell's centre is the mean energy of the middle 80% of its filled states, over all its element's atoms, and its marks are the means around their 10% and 90% points. Its count includes its share of the bonds, so a formally empty shell has one too.", "Energies are from the Fermi level, and states are counted down to −12 eV, or −17 for Rb 4p and P 3p. A shell may have gaps between its marks, so its centre is a mean and needn't be a level. Weight in a distant band can pull a mark far out, and the centre too.", "Densities of states are of both spins, and are converged to about 5%, except beside narrow peaks and in dips. Those at the Fermi level are averaged over about 0.1 eV, so beside a steep edge they take in its tail.", "The empty d shell of Rb isn't projected on, though those of Ca, Sr and Ba are. So the other atoms' figures take in part of that weight, and can read up to about a fifth higher than they would beside one of those three.", "The rest of the states lies in shells that aren't named, such as most elements' outer s, or in no orbital, as between the atoms. Most metals' empty p shells aren't projected on, so their neighbours' counts and shares take in part of that weight.", "These states are calculated without spin–orbit coupling, which would split Ir 5d, Os 5d and Rb 4p."], "structure": {"cell": {"a": 3.973, "c": 13.63}, "sites": [["Rb", "2a", 0, 0, 0], ["Os", "2c", 0, 0.5, 0.25], ["Ir", "2d", 0, 0.5, 0.75], ["P", "4e", 0, 0, 0.3398]], "relaxed_in": "r²SCAN", "starting_structure": "a calculated one from the Open Quantum Materials Database"}, "values": {"filled_shells": {"Rb 4p": {"electrons_per_atom": 6.0, "centre_eV": -11.99, "lower_mark_eV": -12.4, "upper_mark_eV": -11.7}, "Os 5d": {"electrons_per_atom": 7.2, "centre_eV": -2.98, "lower_mark_eV": -6.4, "upper_mark_eV": -0.8}, "Ir 5d": {"electrons_per_atom": 8.0, "centre_eV": -3.58, "lower_mark_eV": -6.4, "upper_mark_eV": -1.1}, "P 3p": {"electrons_per_atom": 3.6, "centre_eV": -4.45, "lower_mark_eV": -6.7, "upper_mark_eV": -1.3}}, "states_at_the_fermi_level_per_eV_per_atom": 0.24, "mean_states_per_eV_per_atom_in_ranges_from_the_fermi_level": {"−1.5 to 0 eV": 0.67, "−0.3 to 0 eV": 0.29, "0 to 0.3 eV": 0.21, "0 to 1.5 eV": 0.2}, "shares_at_the_fermi_level_percent": {"Os 5d": 34, "P 3p": 30, "Ir 5d": 23, "the rest": 13}, "states_at_the_fermi_level_per_eV_per_atom_of_its_element": {"Os 5d": 0.41, "Ir 5d": 0.27, "P 3p": 0.18}}, "ground_state": {"method": "r²SCAN", "program": "our DFT code", "energy_above_hull_meV_per_atom": 0, "magnetic_order": "none"}, "notes_on_the_results": {"notes": ["Within 1.5 eV of the Fermi level the density of states, per eV and atom and averaged over about 0.1 eV, is highest (1.10) at −1.40 eV. It stays above half of that from −1.63 to −0.58 eV, which reaches beyond those 1.5 eV. Within 1.5 eV of the Fermi level it is lowest (0.14) at +0.50 eV."]}, "run_times": {"this_property": ["Our DFT code, r²SCAN single point with density of states (5 atoms, 9×9×9 k-mesh, 17×17×17 k-mesh for the density of states): 29 s on 16 vCPUs (Intel Xeon)."]}}